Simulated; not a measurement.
{"formula": "SrMg2Pd2", "space_group": "I4/mmm", "property": "relaxed structure and formation energy", "method": {"name": "r²SCAN", "program": "dft", "known_error": "On alloys and other crystals with few anions or none in our tests, it missed measured formation enthalpies by 0.05 eV per atom and volumes by 1.5% on average. Its competing phases and elements may have used any of our builds. Put on one zero, their energies agreed within 0.13 meV per atom in nine of ten, but about one magnetic run in fifty ended in another state."}, "notes": ["A learned potential took the relaxation's first steps, and DFT finished it. No distortion of lower symmetry was looked for, except any that an order of spins or orbitals brings, so the crystal may be unstable against one.", "The hull is built from a list of measured and predicted phases of these elements, in the same method. Most of those were relaxed by a learned potential and then loosely by DFT, which in a few left the potential's cell as it was.", "In our tests the cohesive energies of 22 transition metals missed by 0.4 eV per atom on average, and a compound carries its elements' errors in proportion.", "The states at the Fermi level are averaged over about 0.1 eV.", "A label such as Mg1 counts that element's sites, in the structure's order.", "The formation energy is relative to fcc Sr (ferromagnetic in r²SCAN, unlike the real metal; the moments lower that metal by about 8 meV per Sr atom), hcp Mg and fcc Pd (ferromagnetic in r²SCAN, unlike the real metal; the moments lower that metal by about 10 meV per Pd atom).", "Our list of phases has no other structure of this formula, so none was compared."], "values": {"formation_energy_eV_per_atom": -0.536, "energy_above_hull_meV_per_atom": 73, "cohesive_energy_eV_per_atom": 3.22, "band_gap_eV": 0.0, "states_at_fermi_level_per_eV_per_atom": 0.46, "unenhanced_sommerfeld_coefficient_mJ_per_K2_per_mol_of_atoms": 1.08, "density_g_per_cm3": 5.17, "volume_Å3_per_atom": 22.43, "magnetic_order": "none", "dimensions_of_bonding": 3, "is_polar": false, "nearest_neighbours_Å": {"Mg–Pd": 2.61, "Sr–Pd": 3.38}, "neighbours": {"Sr": "8 Pd (4 at 3.38 and 4 at 3.54 Å) and 9 Mg (4 at 3.45, 4 at 3.68 and 1 at 3.76 Å)", "Mg1": "4 Pd at 2.70 Å, 4 Mg at 3.23 Å and 4 Sr at 3.68 Å", "Mg2": "5 Pd (4 at 2.61 and 1 at 2.68 Å) and 4 Sr at 3.45 Å", "Pd1": "4 Mg at 2.61 Å, 4 Pd at 3.23 Å and 4 Sr at 3.38 Å", "Pd2": "5 Mg (1 at 2.68 and 4 at 2.70 Å), 1 Pd at 2.87 Å and 4 Sr at 3.54 Å"}, "lowest_mixture_of_other_formulas": [{"formula": "SrMgPd", "space_group": "Pnma", "share_of_atoms": 0.6, "formation_energy_eV_per_atom": -0.537, "structure_is_by_analogy": true}, {"formula": "MgPd", "space_group": "Pm-3m", "share_of_atoms": 0.4, "formation_energy_eV_per_atom": -0.717, "structure_is_from": "the Materials Project"}], "energy_above_that_mixture_meV_per_atom": 73}, "structure": {"cell": {"a": 4.565, "c": 21.53}, "sites": [["Sr", "4e", 0, 0, 0.134], ["Mg", "4c", 0, 0.5, 0], ["Mg", "4e", 0, 0, 0.3088], ["Pd", "4d", 0, 0.5, 0.25], ["Pd", "4e", 0, 0, 0.4334]], "relaxed_in": "r²SCAN", "before_relaxation": {"source": "a calculated one from the Alexandria database", "space_group": "I4/mmm", "cell": {"a": 4.571, "c": 21.834}, "sites": [["Sr", "4e", 0, 0, 0.1335], ["Mg", "4c", 0, 0.5, 0], ["Mg", "4e", 0, 0, 0.3097], ["Pd", "4d", 0, 0.5, 0.25], ["Pd", "4e", 0, 0, 0.4329]]}}, "notes_on_the_results": {"notes": ["No lower state came from starting with parallel or opposed spins."]}, "run_times": {"relaxation_and_ground_state": ["The learned potential PET-MAD, first guess at the structure, which DFT may not use (10 atoms): 11 s on 4 vCPUs (Intel Xeon).", "r²SCAN single point, 9 runs: from 10 s (10 atoms, 200 k-points, light settings) to 52 s (20 atoms, 72 k-points, spin-polarised, light settings) on 4 vCPUs (Intel Xeon), summing to 3.7 min.", "r²SCAN single point, 2 runs (20 atoms, spin-polarised, light settings): 15 s (72 k-points) and 29 s (100 k-points) on 16 vCPUs (Intel Xeon).", "r²SCAN relaxation (10 atoms, 243 k-points, 5 steps): 12 s on 16 vCPUs (Intel Xeon).", "r²SCAN single point with band energies (10 atoms, 243 k-points, bands at 127 k-points): 15 s on 16 vCPUs (Intel Xeon).", "Together these used 34 vCPU-minutes."]}}